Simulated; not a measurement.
{"material": "amorphous SiO₂/largely crystalline HfO₂ with an oxide layer of 75% Ac and 25% Sr", "family": "dipole layers between amorphous silica and largely crystalline hafnia", "design": {"dopant": "Ac", "codopant": "Sr", "share": 25}, "added_cations_1e14_per_cm2": {"Ac": 5.44, "Sr": 1.81}, "method": "Learned potentials made this structure. NEP89 quenched the two films, and PET-MAD relaxed them, and then, with every mass set to 25 u, melted the middle of the stack at 5000 K, held it at 3200 K for 4.5 ps, cooled it to 1400 K in 9 ps and then to 100 K, and relaxed it. r²SCAN at 500 eV (PAW, Γ point, dipole correction) then relaxed it for up to 12 steps, towards 0.12 eV/Å. Atoms tagged 0 stayed where the potentials put them, and those tagged 2 moved as one body. The undoped stacks' and crystalline oxides' values were calculated beforehand in the DFT code, with the same PAW files. A threshold shift is the vacuum step of a blank, which is the same stack with a layer of HfO₂, less this stack's.", "check_against_measurements": "This method missed its check: for six elements, differences between mean shifts were 0.32 V off, where 0.25 was allowed and predicting no change gives 0.44. That supports a large change's direction, and not its size. The other quantities are unchecked. No measured shift was compared for Ac. Measured with Sr alone, in other stacks: the most negative of five caps of unknown dose (Kirsch et al., Applied Physics Letters, 2008), whose shifts were 0.25 to 0.6 V in size (Sivasubramani et al., VLSI Symposium 2007).", "limits": "There is no silicon channel, gate metal or fixed charge, and the layer was put at the interface by hand. The potentials have no explicit long-range electrostatics. PET-MAD's energies favour large dipoles more than r²SCAN's do, so it probably exaggerates differences between layers. The slab's free faces can set its gap. The melt's height is fixed by an assumed volume for each oxide, which the added thickness mostly repeats.", "note": "This is one small glass. Its step scatters from glass to glass by 0.6 to 1.2 V, depending on the layer, so only the mean of many is a prediction. A state's shares are as the DFT code divides it among the atoms, and another division would give other shares.", "zero_of_the_shifts": "The blank only adds HfO₂ to HfO₂, which should shift nothing, yet its vacuum step lies 0.26 ± 0.05 V from that of the stack with no layer, for an unknown cause. So the zero of these shifts is unsure by about that much, and those from the blank were mostly more negative than the measured ones.", "threshold_shift_of_all_cells_V": {"mean": -0.721, "standard_error": 0.079, "cells": 128, "mean_from_the_stack_with_no_layer": -0.456}, "r2SCAN": {"vacuum_step_hafnia_less_silica_eV": -1.334, "slab_gap_eV": 3.894, "highest_filled_state_shares": {"Si": 0.01, "O": 0.94, "Hf": 0.01, "Ac": 0.03, "Sr": 0.01}, "lowest_empty_state_shares": {"Si": 0.0, "O": 0.4, "Hf": 0.6, "Ac": 0.0, "Sr": 0.0}, "threshold_shift_V": -0.085, "largest_force_left_eV_per_angstrom": 0.117, "dopants": {"Ac": {"effective_coordination_number": 5.42, "oxygen_bond_angstrom": 2.538, "share_of_its_oxygens_on_Si": 0.44, "share_of_its_oxygens_on_Hf": 0.56}, "Sr": {"effective_coordination_number": 5.48, "oxygen_bond_angstrom": 2.498, "share_of_its_oxygens_on_Si": 0.27, "share_of_its_oxygens_on_Hf": 0.73}}, "Si_O_Si_bridges": 43, "oxygens_on_one_Si": 10, "O_O_bonds": 0}, "structure_from_the_learned_potentials": {"cell_angstrom": [10.5, 10.5, 30.0], "elements": "Si O O Si Si Si Si O O Si Si O Si O O O O O O Si O O Si O O O O Si O Si O Si O O O O O O Si O O O Si O Si O Si Si O Si O Si Si O O Si O O O O O O O Si O Si O O O O O O O O O Hf Hf Hf O O O Hf O Hf O Hf O Hf Hf Hf O O O Hf O O Hf Hf O O Hf Hf O O O Hf O O Hf O O Hf O O O O O Hf Hf O O Hf O O Hf O O Hf Hf O O O O O O O O O O O Hf O O O O O O O Ac O O Ac Ac O O Ac Sr O Ac Ac O O Sr", "tags": "0001100000110101011101100110010111110111010011111000110111100100101010101212122222122221221121121121212111221112112121221122122221112112112111221111111111111111111", "positions_angstrom": [[0.76, 0.581, 6.035], [4.452, 4.374, 8.201], [8.65, 3.185, 6.924], [3.998, 3.297, 12.175], [9.957, 5.521, 10.293], [4.683, 7.5, 6.734], [5.706, 1.906, 6.127], [0.191, 9.733, 6.741], [2.17, 0.05, 5.382], [8.631, 1.666, 6.335], [7.141, 6.523, 10.866], [3.79, 7.293, 10.964], [9.533, 9.768, 7.884], [6.214, 2.922, 15.759], [4.379, 6.017, 6.121], [0.604, 5.097, 11.297], [1.183, 1.844, 6.96], [2.002, 10.46, 11.511], [8.674, 6.109, 11.222], [8.313, 1.112, 12.162], [5.341, 3.475, 5.863], [5.691, 9.986, 9.408], [6.945, 3.796, 12.261], [3.704, 10.429, 7.637], [3.813, 7.754, 8.09], [3.4, 1.804, 12.428], [10.274, 6.98, 9.565], [9.352, 4.511, 7.528], [2.787, 3.875, 6.224], [7.533, 3.705, 15.274], [4.206, 8.718, 5.744], [6.622, 6.447, 16.158], [10.183, 9.721, 9.358], [7.685, 5.218, 15.946], [9.872, 0.8, 11.751], [7.304, 0.052, 11.404], [7.197, 1.58, 5.584], [6.634, 8.053, 11.373], [3.203, 4.378, 9.26], [6.432, 5.171, 11.492], [8.646, 0.603, 7.577], [3.695, 3.948, 10.74], [1.56, 3.396, 7.171], [2.054, 3.38, 8.717], [3.136, 7.343, 9.51], [6.874, 6.86, 17.729], [0.369, 8.411, 10.012], [3.487, 0.565, 11.396], [1.908, 8.414, 9.609], [7.62, 7.162, 7.883], [9.89, 1.242, 5.342], [4.726, 0.668, 8.667], [6.088, 9.582, 10.936], [3.405, 4.246, 13.311], [8.622, 8.436, 7.88], [0.548, 10.263, 12.215], [6.984, 6.668, 9.283], [3.865, 1.195, 9.942], [5.562, 2.977, 12.46], [9.582, 4.357, 9.124], [0.354, 4.46, 6.892], [0.17, 8.714, 11.653], [4.675, 0.869, 5.407], [4.265, 4.461, 6.576], [0.538, 10.195, 13.814], [3.661, 10.243, 6.012], [2.532, 5.838, 9.255], [8.454, 5.859, 7.299], [7.537, 4.167, 13.71], [5.608, 1.663, 7.744], [7.954, 2.65, 11.665], [6.298, 7.531, 6.996], [9.551, 8.946, 16.465], [6.56, 1.685, 24.656], [10.06, 8.676, 21.006], [5.122, 1.684, 23.13], [3.954, 10.408, 20.512], [10.377, 5.179, 23.126], [6.234, 10.433, 22.844], [9.004, 5.178, 24.594], [3.708, 6.939, 22.651], [10.372, 1.683, 23.127], [2.117, 3.653, 19.414], [5.119, 8.685, 23.136], [3.706, 10.437, 22.648], [7.707, 10.432, 24.228], [8.966, 3.424, 22.643], [3.584, 7.23, 20.474], [7.71, 6.931, 24.229], [7.71, 3.428, 24.226], [10.24, 1.719, 21.001], [7.794, 1.505, 20.183], [3.748, 8.689, 24.608], [0.81, 5.229, 19.25], [4.586, 8.841, 16.139], [8.96, 6.934, 22.644], [1.018, 1.818, 19.253], [9.037, 10.445, 20.463], [1.308, 8.684, 24.655], [9.859, 5.147, 20.941], [2.457, 6.934, 24.233], [5.945, 5.483, 19.153], [6.243, 3.432, 22.835], [7.392, 4.015, 19.276], [7.102, 10.496, 16.744], [3.797, 3.281, 20.463], [0.993, 3.431, 22.835], [6.565, 5.18, 24.656], [8.826, 3.298, 20.48], [2.628, 6.051, 15.162], [0.127, 6.479, 13.994], [2.459, 3.431, 24.23], [4.801, 3.664, 18.708], [1.256, 3.182, 15.548], [0.986, 6.933, 22.842], [4.955, 8.703, 21.05], [0.984, 10.434, 22.842], [8.869, 7.03, 20.481], [2.455, 10.435, 24.232], [9.0, 8.683, 24.599], [7.037, 6.46, 20.417], [3.368, 7.09, 16.675], [3.75, 1.684, 24.605], [3.715, 3.43, 22.647], [3.421, 10.29, 17.082], [6.235, 6.934, 22.845], [1.313, 5.181, 24.656], [10.371, 8.684, 23.128], [5.126, 5.181, 23.132], [5.116, 5.907, 16.02], [8.088, 0.798, 13.742], [4.634, 0.234, 18.608], [8.956, 10.434, 22.642], [4.667, 5.2, 20.866], [1.805, 1.038, 17.531], [6.56, 8.683, 24.658], [2.721, 8.986, 19.792], [2.548, 1.418, 20.458], [1.307, 1.687, 24.657], [5.032, 1.73, 20.942], [7.848, 8.77, 17.32], [8.157, 8.937, 19.329], [3.754, 5.182, 24.6], [9.0, 1.678, 24.601], [2.182, 8.704, 16.827], [10.144, 0.33, 18.852], [10.134, 3.364, 18.905], [1.717, 5.933, 17.585], [10.451, 1.162, 15.732], [7.178, 7.795, 15.412], [4.747, 10.058, 11.853], [5.869, 10.46, 14.7], [2.126, 6.283, 12.649], [9.77, 6.546, 18.742], [1.812, 6.41, 20.39], [3.594, 3.678, 15.66], [0.635, 8.579, 18.554], [8.906, 3.009, 15.74], [0.053, 5.223, 15.845], [6.432, 1.909, 18.232], [4.261, 6.701, 18.623], [4.067, 1.098, 15.731], [9.252, 8.299, 13.971]]}, "structure_after_r2SCAN": {"cell_angstrom": [10.5, 10.5, 30.0], "elements": "Si O O Si Si Si Si O O Si Si O Si O O O O O O Si O O Si O O O O Si O Si O Si O O O O O O Si O O O Si O Si O Si Si O Si O Si Si O O Si O O O O O O O Si O Si O O O O O O O O O Hf Hf Hf O O O Hf O Hf O Hf O Hf Hf Hf O O O Hf O O Hf Hf O O Hf Hf O O O Hf O O Hf O O Hf O O O O O Hf Hf O O Hf O O Hf O O Hf Hf O O O O O O O O O O O Hf O O O O O O O Ac O O Ac Ac O O Ac Sr O Ac Ac O O Sr", "tags": "0001100000110101011101100110010111110111010011111000110111100100101010101212122222122221221121121121212111221112112121221122122221112112112111221111111111111111111", "positions_angstrom": [[0.76, 0.581, 6.035], [4.452, 4.374, 8.201], [8.65, 3.185, 6.924], [3.988, 3.398, 12.245], [9.916, 5.51, 10.321], [4.683, 7.5, 6.734], [5.706, 1.906, 6.127], [0.191, 9.733, 6.741], [2.17, 0.05, 5.382], [8.631, 1.666, 6.335], [7.09, 6.59, 10.85], [3.96, 7.397, 10.916], [9.533, 9.768, 7.884], [6.035, 3.843, 15.602], [4.379, 6.017, 6.121], [0.535, 5.048, 11.326], [1.183, 1.844, 6.96], [1.948, 10.691, 11.302], [8.594, 6.075, 11.182], [8.292, 1.326, 12.008], [5.341, 3.475, 5.863], [5.706, 10.024, 9.413], [6.913, 3.928, 12.149], [3.704, 10.429, 7.637], [3.813, 7.754, 8.09], [3.446, 1.865, 12.448], [10.27, 7.0, 9.64], [9.352, 4.511, 7.528], [2.787, 3.875, 6.224], [7.435, 4.413, 15.094], [4.206, 8.718, 5.744], [6.57, 7.247, 15.816], [10.223, 9.726, 9.322], [7.615, 6.053, 15.37], [9.777, 0.935, 11.451], [7.188, 0.158, 11.547], [7.197, 1.58, 5.584], [6.671, 8.14, 11.359], [3.213, 4.369, 9.285], [6.3, 5.274, 11.426], [8.646, 0.603, 7.577], [3.725, 3.919, 10.745], [1.56, 3.396, 7.171], [2.054, 3.38, 8.717], [3.198, 7.354, 9.532], [6.951, 7.597, 17.384], [0.383, 8.435, 10.036], [3.469, 0.688, 11.344], [1.931, 8.379, 9.682], [7.62, 7.162, 7.883], [9.89, 1.242, 5.342], [4.726, 0.668, 8.667], [6.045, 9.632, 10.959], [3.37, 4.396, 13.31], [8.622, 8.436, 7.88], [0.509, 10.517, 12.033], [6.955, 6.72, 9.268], [3.907, 1.292, 9.904], [5.571, 3.088, 12.54], [9.582, 4.357, 9.124], [0.354, 4.46, 6.892], [0.184, 8.899, 11.628], [4.675, 0.869, 5.407], [4.265, 4.461, 6.576], [0.498, 10.637, 13.617], [3.661, 10.243, 6.012], [2.575, 5.845, 9.345], [8.454, 5.859, 7.299], [7.675, 4.336, 13.496], [5.608, 1.663, 7.744], [7.844, 2.798, 11.414], [6.298, 7.531, 6.996], [9.48, 9.72, 16.246], [6.525, 2.687, 24.363], [10.05, 9.676, 20.711], [5.087, 2.686, 22.837], [3.918, 11.389, 20.205], [10.342, 6.182, 22.833], [6.199, 11.435, 22.55], [8.97, 6.18, 24.301], [3.673, 7.942, 22.358], [10.337, 2.686, 22.834], [2.119, 4.59, 19.075], [5.084, 9.688, 22.843], [3.671, 11.439, 22.355], [7.672, 11.435, 23.935], [8.931, 4.426, 22.35], [3.616, 8.188, 20.163], [7.675, 7.934, 23.936], [7.676, 4.431, 23.933], [10.248, 2.676, 20.692], [7.783, 2.48, 19.954], [3.714, 9.691, 24.315], [0.82, 6.198, 19.075], [4.613, 9.571, 15.997], [8.925, 7.936, 22.351], [1.013, 2.772, 18.918], [9.022, 11.426, 20.14], [1.273, 9.686, 24.362], [9.835, 6.135, 20.694], [2.422, 7.936, 23.94], [5.942, 6.372, 18.843], [6.208, 4.434, 22.542], [7.403, 4.95, 18.97], [7.108, 11.308, 16.461], [3.779, 4.244, 20.166], [0.959, 4.434, 22.542], [6.531, 6.182, 24.363], [8.819, 4.269, 20.181], [2.61, 6.621, 14.997], [0.019, 6.888, 13.856], [2.424, 4.434, 23.936], [4.782, 4.566, 18.423], [1.069, 3.809, 15.486], [0.951, 7.936, 22.549], [4.92, 9.694, 20.777], [0.949, 11.437, 22.549], [8.822, 8.027, 20.196], [2.42, 11.437, 23.939], [8.966, 9.686, 24.306], [6.999, 7.428, 20.089], [3.301, 7.852, 16.405], [3.715, 2.686, 24.312], [3.68, 4.432, 22.354], [3.444, 11.031, 16.888], [6.2, 7.937, 22.552], [1.278, 6.183, 24.362], [10.336, 9.687, 22.835], [5.091, 6.183, 22.838], [5.072, 6.707, 15.822], [8.226, 1.239, 13.621], [4.691, 1.141, 18.366], [8.922, 11.437, 22.348], [4.684, 6.145, 20.59], [1.871, 1.812, 17.361], [6.526, 9.685, 24.365], [2.752, 9.92, 19.398], [2.509, 2.379, 20.169], [1.273, 2.689, 24.364], [4.991, 2.701, 20.678], [7.76, 9.576, 17.059], [8.096, 9.882, 19.058], [3.719, 6.185, 24.307], [8.965, 2.681, 24.308], [2.149, 9.511, 16.451], [10.057, 1.321, 18.484], [10.143, 4.369, 18.643], [1.676, 6.893, 17.417], [10.22, 1.748, 15.464], [7.069, 8.634, 15.1], [4.666, 10.115, 11.816], [5.801, 11.078, 14.389], [2.04, 6.442, 12.587], [9.77, 7.505, 18.528], [1.886, 7.293, 20.232], [3.461, 4.286, 15.774], [0.615, 9.523, 18.199], [8.654, 3.705, 15.877], [-0.099, 5.816, 15.829], [6.485, 2.773, 17.9], [4.274, 7.608, 18.342], [4.085, 1.79, 15.533], [9.244, 8.782, 13.827]]}, "run_times": ["melt and quench of 2 cells with the learned potential PET-MAD, 64 runs (163 atoms): 2,123 to 6,211 s each on 4 vCPUs (AMD EPYC, Intel Xeon).", "r²SCAN relaxation, 128 runs (163 atoms): 343 to 2,501 s each on 16 vCPUs (AMD EPYC, Intel Xeon).", "HSE06 single point, 4 runs (163 atoms): 776 to 2,224 s each on 16 vCPUs (AMD EPYC, Intel Xeon)."]}